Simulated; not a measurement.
{"formula": "Y2FeIr4Si3", "space_group": "P-4m2", "property": "Bader charges", "method": {"name": "r²SCAN, with Bader's analysis of the density", "program": "our DFT code", "known_error": "In our tests on over 100 crystals, our DFT code's and VASP's mean charges of an element differed by 0.01 e in the median, and by about 0.3 e at most, in perchlorates, where our DFT code's match a calculation with all the electrons."}, "notes": ["Sites are numbered by element in the order of the structure's list, and are given only where an element's atoms differ by 0.05 e or more.", "A Bader charge is not an oxidation state: in a salt it's usually smaller, and in an alloy it also counts how the atoms share the space.", "Our own script averages the atoms' charges, and gives any maximum of the density on a bond between two like atoms of a non-metal or metalloid to those atoms.", "Electrons between the atoms, as in an electride, count as an atom's unless the density has a maximum there.", "The values leave out spin–orbit coupling.", "The remaining notes are on the crystal's structure and ground state.", "r²SCAN puts the magnetic metals Cr, Fe and Co too low in energy beside many of their compounds, so one that has been made can seem unstable, most of all where that element is among its competing phases.", "r²SCAN can give a metal moments that are too large, or that the real one lacks, and can choose the wrong order."], "structure": {"cell": {"a": 4.092, "c": 9.913}, "sites": [["Y", "2g", 0, 0.5, 0.2498], ["Fe", "1a", 0, 0, 0], ["Ir", "1c", 0.5, 0.5, 0.5], ["Ir", "1d", 0, 0, 0.5], ["Ir", "2g", 0, 0.5, 0.8676], ["Si", "1b", 0.5, 0.5, 0], ["Si", "2g", 0, 0.5, 0.6298]], "relaxed_in": "r²SCAN", "starting_structure": "a calculated one from the Alexandria database"}, "values": {"mean_charges_e": {"Y": 1.82, "Fe": 0.5, "Ir": -1.85, "Si": 1.08}, "charges_of_unlike_sites_e": {"Ir1": -1.55, "Ir2": -1.56, "Ir3": -2.15, "Si1": 0.91, "Si2": 1.17}, "mean_basin_volumes_Å3": {"Y": 14.3, "Fe": 11.5, "Ir": 23.5, "Si": 10.6}}, "ground_state": {"method": "r²SCAN", "program": "our DFT code", "energy_above_hull_meV_per_atom": 6, "magnetic_order": "antiferromagnetic"}, "run_times": {"this_property": ["Our DFT code, r²SCAN single point with Bader charges (20 atoms, 288 k-points, spin-polarised): 1.7 min on 16 vCPUs (AMD EPYC)."]}}